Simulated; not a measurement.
{"formula": "TiNbAu4", "space_group": "P4/mmm", "property": "a calculation that gave no result", "of": {"calculation": "magnetocrystalline anisotropy", "settings": {"functional": "r2SCAN", "self-consistent": false}}, "method": {"name": "magnetocrystalline anisotropy, for the crystal as relaxed in r²SCAN", "program": "dft"}, "notes": ["The remaining notes are on the crystal's structure and ground state.", "r²SCAN can give a metal moments that are too large, or that the real one lacks, and can choose the wrong order."], "caution": "The crystal's structure or ground state is in some doubt; see the notes after the results.", "structure": {"cell": {"a": 2.956, "c": 11.901}, "sites": [["Ti", "1a", 0, 0, 0], ["Nb", "1d", 0.5, 0.5, 0.5], ["Au", "2g", 0, 0, 0.3351], ["Au", "2h", 0.5, 0.5, 0.1563]], "relaxed_in": "r²SCAN", "starting_structure": "a calculated one from the Alexandria database"}, "ground_state": {"method": "r²SCAN", "program": "dft", "energy_above_hull_meV_per_atom": 68, "magnetic_order": "ferromagnetic", "kind_of_order_is_decided_in_this_method": false}, "notes_on_the_results": {"notes": ["The anisotropy is not settled, since the spins' response to spin–orbit coupling could not be solved.", "The remaining notes are on the crystal's structure and ground state.", "The magnetic order is undecided, since the lowest states are too close to rank with confidence."]}, "run_times": {"this_calculation": ["r²SCAN single point with force-theorem magnetic anisotropy, stopped by an error (6 atoms, 400 k-points, spin-polarised): 17 s on 16 vCPUs (AMD EPYC)."]}}